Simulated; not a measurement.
{"formula": "Ba2GeS4", "space_group": "P2_1/m", "property": "relaxed structure and formation energy", "method": {"name": "r²SCAN+rVV10", "program": "dft", "known_error": "On compounds with a large volume per atom in our tests, it missed measured formation enthalpies by 0.06 eV per atom and volumes by 1.7% on average. Its competing phases and elements may have used any of our builds. Put on one zero, their energies agreed within 0.13 meV per atom in nine of ten, but about one magnetic run in fifty ended in another state."}, "notes": ["A learned potential took the relaxation's first steps, and DFT finished it. No distortion of lower symmetry was looked for, except any that an order of spins or orbitals brings, so the crystal may be unstable against one.", "The hull is built from a list of measured and predicted phases of these elements, in the same method. Most of those were relaxed by a learned potential and then loosely by DFT, which in a few left the potential's cell as it was.", "A label such as Ba1 counts that element's sites, in the structure's order.", "The formation energy is relative to bcc Ba, diamond Ge and orthorhombic S₈.", "The gap in r²SCAN+rVV10 is typically 20 to 30% too narrow, by our tests."], "values": {"formation_energy_eV_per_atom": -1.738, "energy_above_hull_meV_per_atom": 0, "cohesive_energy_eV_per_atom": 4.71, "band_gap_eV": 2.82, "gap_is_direct": true, "least_direct_gap_eV": 2.82, "density_g_per_cm3": 4.13, "volume_Å3_per_atom": 27.3, "magnetic_order": "none", "dimensions_of_bonding": 3, "is_polar": false, "nearest_neighbours_Å": {"Ge–S": 2.2, "Ba–S": 3.1}, "neighbours": {"Ba1": "9 S at 3.10 to 3.63 Å and 1 Ge at 3.58 Å", "Ba2": "8 S at 3.18 to 3.49 Å", "Ge": "4 S (2 at 2.20, 1 at 2.21 and 1 at 2.23 Å) [GeS₄ tetrahedron, angles 104 to 116°]", "S1": "1 Ge at 2.21 Å and 4 Ba (1 at 3.10, 1 at 3.18 and 2 at 3.49 Å)", "S2": "1 Ge at 2.23 Å and 5 Ba at 3.24 to 3.63 Å", "S3": "1 Ge at 2.20 Å and 4 Ba at 3.18 to 3.32 Å"}, "lowest_mixture_of_other_formulas": [{"formula": "Ba3GeS5", "space_group": "Pnma", "share_of_atoms": 0.643, "formation_energy_eV_per_atom": -1.904, "structure_is_from": "the Materials Project"}, {"formula": "BaGeS3", "space_group": "P2_1/c", "share_of_atoms": 0.357, "formation_energy_eV_per_atom": -1.35, "structure_is_from": "the Materials Project"}], "energy_above_that_mixture_meV_per_atom": -32}, "measured": ["Measured on Ba2GeS4 (orthorhombic, Pnma): density 4.185 g/cm³ (calculated from X-ray cell).", "Measured on Ba2GeS4 (orthorhombic, Pnma): density 4.19 g/cm³ (calculated from X-ray cell).", "Measured on Ba2GeS4 (Pnma): volume 26.92 Å³/atom (diffraction)."], "structure": {"cell": {"a": 6.7, "b": 6.789, "c": 8.904, "beta": 109.34}, "sites": [["Ba", "2e", 0.208, 0.25, 0.0417], ["Ba", "2e", 0.2944, 0.25, 0.5795], ["Ge", "2e", 0.7954, 0.25, 0.2143], ["S", "2e", 0.5838, 0.25, 0.3594], ["S", "2e", 0.6386, 0.25, 0.951], ["S", "4f", -0.008, 0.0061, 0.7241]], "relaxed_in": "r²SCAN+rVV10", "before_relaxation": {"source": "a calculated one from the Open Quantum Materials Database", "space_group": "P2_1/m", "cell": {"a": 6.898, "b": 6.871, "c": 8.95, "beta": 108.45}, "sites": [["Ba", "2e", 0.2149, 0.25, 0.0451], ["Ba", "2e", 0.2803, 0.25, 0.5712], ["Ge", "2e", 0.7871, 0.25, 0.2094], ["S", "2e", 0.5835, 0.25, 0.3605], ["S", "2e", 0.6324, 0.25, 0.9491], ["S", "4f", 0.0024, 0.0036, 0.7302]]}}, "notes_on_the_results": {"notes": ["Through its 9 S, Ba1 shares faces with 4 Ba and 1 Ge, edges with 4 Ba and 3 Ge, and corners with 9 Ba. Through its 8 S, Ba2 shares faces with 2 Ba, edges with 6 Ba and 3 Ge, and corners with 7 Ba and 2 Ge. Through its 4 S, Ge shares a face with 1 Ba, edges with 6 Ba, and corners with 2 Ba.", "Another structure of this formula, a measured one (COD 1538526) in space group Pnma, lies 16 meV per atom above the crystal.", "The relaxed crystal is itself among the listed phases, one built by analogy with a form of Sr₂GeS₄.", "No moments survive from a start with parallel spins.", "The band gap is direct, at Γ."]}, "run_times": {"relaxation_and_ground_state": ["The learned potential PET-MAD, first guess at the structure, which DFT may not use (14 atoms): 20 s on 4 vCPUs (AMD EPYC).", "r²SCAN+rVV10 single point (14 atoms, 24 k-points, spin-polarised): 18 s on 4 vCPUs (AMD EPYC).", "r²SCAN+rVV10 single point (14 atoms, 96 k-points): 11 s on 16 vCPUs (AMD EPYC).", "r²SCAN+rVV10 relaxation (14 atoms, 24 k-points, 7 steps): 12 s on 16 vCPUs (AMD EPYC).", "r²SCAN+rVV10 single point with band energies (14 atoms, 24 k-points, bands at 84 k-points): 12 s on 16 vCPUs (AMD EPYC).", "r²SCAN+rVV10 single point with band energies (14 atoms, 24 k-points, bands at 11 k-points): 17 s on 4 vCPUs (AMD EPYC).", "Together these used 13 vCPU-minutes."]}}